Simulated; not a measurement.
{"formula": "Cd4TeSe3", "space_group": "R3m", "property": "surface energy and band edges", "of": {"face": "(1 1 -2 3)", "terminations": ["Se, with Cd at 0.12 Å, Se at 0.52 Å, Cd at 0.65 Å and Te at 1.08 Å beneath it as cut", "Cd, with Se at 0.12 Å, Cd at 0.52 Å and Te at 0.69 Å beneath it as cut"]}, "method": {"name": "r²SCAN+rVV10 on a slab", "program": "dft"}, "notes": ["The cut breaks 6.4 Cd–Se (2.65 to 2.67 Å) and 1.8 Cd–Te (2.77 Å) bonds per nm², for the two new faces together.", "The slab's two sides differ, so its energy and stress are their means, and any pair of numbers is in the order of the terminations.", "The slab is bare and stoichiometric. A learned potential (PET-OMat) chose its cut.", "The values leave out spin–orbit coupling.", "The remaining notes are on the crystal's structure and ground state.", "The ground state's two gaps alone don't show whether spin–orbit coupling has inverted the bands.", "With spin–orbit coupling a gap in r²SCAN+rVV10 is usually too narrow, unless the bands are inverted, so it needn't be nearer the real one than the gap without."], "caution": "Some of these results are doubtful; see the notes after them.", "values": {"mean_surface_energy_J_per_m2": null, "ionisation_energy_eV": null, "electron_affinity_eV": null}, "structure": {"cell": {"a": 4.388, "c": 42.991}, "sites": [["Cd", "3a", 0, 0, 0], ["Cd", "3a", 0, 0, 0.2419], ["Cd", "3a", 0, 0, 0.4943], ["Cd", "3a", 0, 0, 0.747], ["Te", "3a", 0, 0, 0.3074], ["Se", "3a", 0, 0, 0.0612], ["Se", "3a", 0, 0, 0.5559], ["Se", "3a", 0, 0, 0.8085]], "relaxed_in": "r²SCAN+rVV10", "starting_structure": "a calculated one from the Alexandria database", "slab": {"atoms": 64, "thickness_A": 17.3, "surface_cell": {"a": 7.6, "b": 14.55, "gamma": 95.0}}}, "ground_state": {"method": "r²SCAN+rVV10", "program": "dft", "energy_above_hull_meV_per_atom": 14, "magnetic_order": "none"}, "notes_on_the_results": {"notes": ["As cut, the slab has an electric field inside, from a polar cut or from charge that passes between its sides, and it wasn't relaxed. Another termination of this face needn't have one. Such a field tilts a slab's levels, and makes its energy depend on its thickness. So its figures are unreliable, and none is given as a value.", "The remaining notes are on the crystal's structure and ground state.", "Another structure of this formula, one from the Materials Project in space group Pmm2, lies 6 meV per atom below the crystal.", "In r²SCAN+rVV10, a gap as narrow as this crystal's is often half the real one, or less."], "on_the_method": {"known_error": "None applies, since it gives no value."}}, "run_times": {"this_property": ["The learned potential PET-OMat, first guess at the structure, which DFT may not use (8 atoms): 12 s on 4 vCPUs (Intel Xeon).", "The learned potential PET-OMat, screening and relaxations of candidate slabs, 4 runs (at most 128 atoms): from 43 s (1 face) to 3.4 min (13 faces) on 16 vCPUs (AMD EPYC), summing to 7.0 min.", "r²SCAN+rVV10 relaxation in a fixed cell, 4 runs (6 k-points, cell with vacuum): from 57 s (40 atoms, 4 steps) to 2.1 min (64 atoms, 4 steps) on 16 vCPUs (AMD EPYC), summing to 6.2 min.", "r²SCAN+rVV10 single point, 20 runs: from 18 s (8 atoms, 224 k-points) to 15 min (64 atoms, 32 k-points, cell with vacuum) on 16 vCPUs, summing to 58 min.", "r²SCAN+rVV10 single point, 3 runs: from 31 s (8 atoms, 128 k-points) to 81 s (16 atoms, 63 k-points) on 4 vCPUs (AMD EPYC), summing to 2.5 min.", "r²SCAN+rVV10 single point with band energies, 2 runs (64 atoms, cell with vacuum): 4.6 min (8 k-points, bands at 17 k-points) and 4.8 min (14 k-points, bands at 15 k-points) on 16 vCPUs (AMD EPYC).", "r²SCAN+rVV10 single point with band energies (8 atoms, 100 k-points, bands at 1 k-point): 12 s on 4 vCPUs (AMD EPYC).", "HSE06 single point (8 atoms, 100 k-points): 27 s on 16 vCPUs (AMD EPYC).", "HSE06 single point (40 atoms, 6 k-points, cell with vacuum): 29 min on 32 vCPUs (AMD EPYC).", "HSE06 single point (40 atoms, 4 k-points, cell with vacuum): 51 min on 16 vCPUs (AMD EPYC).", "Together these used 51 vCPU-hours.", "These runs were for 6 cuts of its faces together."]}}